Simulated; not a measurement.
{"formula": "Y7Ni2S2", "space_group": "Imm2", "property": "a calculation that gave no result", "of": {"calculation": "the spins' linear response", "settings": {"transition": "Curie", "functional": "r2SCAN"}}, "method": {"name": "the spins' linear response, for the crystal as relaxed in r²SCAN", "program": "dft"}, "caution": "The crystal's structure or ground state is in some doubt; see the notes after the results.", "structure": {"cell": {"a": 3.743, "b": 14.96, "c": 9.345}, "sites": [["Y", "2a", 0, 0, 0], ["Y", "4d", 0, 0.1193, 0.3878], ["Y", "4d", 0, 0.3115, 0.5915], ["Y", "4d", 0, 0.3689, 0.2383], ["Ni", "4d", 0, 0.241, 0.8918], ["S", "2a", 0, 0, 0.6299], ["S", "2b", 0, 0.5, 0.7386]], "relaxed_in": "r²SCAN", "starting_structure": "a calculated one from the Open Quantum Materials Database"}, "ground_state": {"method": "r²SCAN", "program": "dft", "energy_above_hull_meV_per_atom": 65, "magnetic_order": "ferromagnetic", "kind_of_order_is_decided_in_this_method": false}, "notes_on_the_results": {"notes": ["The calculation in r²SCAN gave no ordering temperature. The response couldn't be completed, as happens where a moment dies on the finer mesh or the state is unstable, so there are no values.", "The remaining notes are on the crystal's structure and ground state.", "The magnetic order is undecided, since the lowest states are too close to rank with confidence. DFT often gives a metal weak moments that the real one lacks, so this one's may not be real."]}, "run_times": {"this_calculation": ["r²SCAN single point (11 atoms, 81 k-points, spin-polarised, light settings): 40 s on 4 vCPUs (AMD EPYC).", "r²SCAN single point with exchange couplings, stopped by an error (11 atoms, 540 k-points, spin-polarised): 4.0 min on 16 vCPUs (AMD EPYC).", "Together these used 67 vCPU-minutes."]}}